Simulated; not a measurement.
{"formula": "Rb3Tl3MgCl8", "space_group": "R-3m", "property": "spin–orbit splittings at the band edges", "method": {"name": "r²SCAN with spin–orbit coupling", "program": "dft", "known_error": "In our tests on 11 semiconductors with no atom heavier than tellurium, r²SCAN's split-off energies were typically 5% under the measured ones (in Carrier and Wei, arXiv:cond-mat/0403409), while its gaps are usually too narrow, and its spin splittings have had only one test against measurement (Sakano et al., arXiv:1205.3005)."}, "notes": ["The bands, and so the gap, were made self-consistent with spin–orbit coupling, with no atom moved.", "The crystal has an inversion, which with time reversal keeps every level twofold, so no band's spins are split.", "The ground state's gap with the coupling is from another run, whose band edges were sought in another way.", "Coordinates of k are in the reciprocal axes of the conventional cell.", "The remaining notes are on the crystal's structure and ground state.", "Without spin–orbit coupling, the gap in r²SCAN+rVV10 of a halide of Tl or Pb is typically about 10% too narrow.", "With spin–orbit coupling a gap in r²SCAN+rVV10 is usually too narrow, so it needn't be nearer the real one than the gap without."], "values": {"r²SCAN_gap_without_the_coupling_eV": 4.28, "r²SCAN_gap_with_the_coupling_eV": 3.99, "valence_top_at": "zone-boundary point k = (0, 0, 1.5)", "conduction_bottom_at": "zone-boundary point k = (0, 0, 1.5)", "valence_spin_splitting_meV": 0, "valence_spin_splitting_coefficient_α_eV_Å": 0, "conduction_spin_splitting_meV": 0, "conduction_spin_splitting_coefficient_α_eV_Å": 0}, "structure": {"cell": {"a": 9.043, "c": 21.652}, "sites": [["Rb", "9d", 0.5, 0, 0.5], ["Tl", "9e", 0.5, 0, 0], ["Mg", "3b", 0, 0, 0.5], ["Cl", "6c", 0, 0, 0.2513], ["Cl", "18h", 0.1332, 0.8668, 0.568]], "relaxed_in": "r²SCAN+rVV10", "starting_structure": "a calculated one from the Alexandria database"}, "ground_state": {"method": "r²SCAN+rVV10", "program": "dft", "energy_above_hull_meV_per_atom": 57, "magnetic_order": "none"}, "notes_on_the_results": {"notes": ["Without the coupling, the valence edge at the zone-boundary point k = (0, 0, 1.5) has three levels within 2.5 meV. With it, the second pair of levels there lies under 1 meV lower than the first, and the third 17 meV lower. The closest fit to one threefold level has a split-off energy of 17 meV. That doesn't count as a value, since unrelated levels can fit so small an energy by chance.", "Without the coupling, the conduction edge isn't a threefold level that lies clear of the other bands, so it gets no split-off energy."]}, "run_times": {"this_property": ["r²SCAN single point, 2 runs (15 atoms): 10 s (3×3×3 k-mesh) and 11 s (80 k-points) on 4 vCPUs.", "r²SCAN single point with band energies, 2 runs (15 atoms, 3×3×3 k-mesh): 9 s (bands at 30 k-points) and 17 s (bands at 36 k-points) on 16 vCPUs (Intel Xeon).", "r²SCAN+SOC single point with band energies (15 atoms, 3×3×3 k-mesh, with a search for the band edges over many further k-points): 5 s on 16 vCPUs (AMD EPYC).", "Together these used 9.7 vCPU-minutes."]}}